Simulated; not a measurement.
{"material": "amorphous Ge₁₅Sb₇As₅Se₇₃", "family": "selector and phase-change alloys", "design": {"base": "Se", "second": "As", "second_percent": 5, "third": "Ge", "third_percent": 15, "fourth": "Sb", "fourth_percent": 7}, "nominal_atomic_percent": {"As": 5.0, "Ge": 15.0, "Sb": 7.0, "Se": 73.0}, "method": "One cell of this glass, which learned potentials quenched from the melt and DFT then relaxed. One cell's values scatter about the glass's. The melts were cooled under a load, which was chosen to bring six trial glasses near their measured densities. So fast a quench leaves more disorder than a real glass has, and the composition may really crystallise or unmix. The cells were relaxed in r²SCAN+rVV10 at one k-point, without spin, first by VASP and then more tightly by our DFT code, which moved this cell's atoms by up to 1.66 Å. The density, the neighbours, the spectrum and HSE06's levels are our DFT code's, of the cells as it left them. The moduli, the formation energy and any dielectric constant are VASP's, of the cells as VASP had left them. A cell counts as relaxed if no force is over 0.15 eV/Å. A learned potential proposes how the ions follow a strain or a field, and directions in which it slides are pinned. That can leave one cell's modulus a fifth too high. The moduli are Voigt's averages, an upper bound. Neighbours are counted within 0.4 Å of the sum of their covalent radii but not across four-membered rings, and their means are over the atoms. The mean bond length averages each kind of bond's median. The formation energy is from the elements' crystals and molecules, whose runs had their own cutoff and k-meshes, with no correction. The electrons' responses are plain r²SCAN's. The spectrum is our DFT code's, of independent electrons on a 2×2×2 mesh, with the empty bands raised by HSE06's shift. Tauc's line is fitted where α is 100,000 to 400,000 per cm. The index is at 1550 nm, from that spectrum alone. The index leaves out the defects' absorption, below the Tauc gap or under 0.25 eV in r²SCAN. From that cut up to the foot of the range of Tauc's fit, or to 0.2 eV above the cut if that is higher, ε₂ is capped by a curve of Tauc's form, (1 − cut/E)², which is scaled to meet the spectrum there, so that ε₂ falls to zero with no step. That shape is a choice. The cut, and the share of ε₂ that the cap keeps, are the whole glass's. A nearly gapless cell's index can be a fifth from the others'.", "check_against_measurements": {"summary": "Against measurements on chalcogenide films and glasses, this method's mean error, and its root-mean-square error in a change, were: density 3% low and 4% (32 cases, and 1 with no value); Young's modulus 14% low and 20% (32 cases); index 7% high and 11% (18 cases); dielectric constant κ 4% high and 24% (8 cases, and 2 with no value); Tauc gap 22% low and 29% (27 cases). Over amorphous materials of all sorts, they were 1% high and 2% for 50 bond lengths, and 1% high and 13% for 53 coordination numbers. Between like materials the Tauc gap did no better than predicting no change. There were too few cases to judge dielectric constant κ. No formation energy or thermal conductivity was compared. The check didn't have the cap on the spectrum, or our DFT code's relaxation, spectra and levels, so the errors with those are untested.", "properties": {"density": {"bar": "met", "least_change_taken_as_resolved": "10%"}, "Young's modulus": {"bar": "missed, with an error in a change of 20%, against a bar of 13% and 44% for predicting no change", "least_change_taken_as_resolved": "22%"}, "refractive index": {"bar": "missed, with an error in a change of 11%, against a bar of 3.5% and 22% for predicting no change", "least_change_taken_as_resolved": "13%"}, "mean bond length": {"bar": "missed, with an error in a change of 2.7% among films, against a bar of 2% and 22% for predicting no change", "least_change_taken_as_resolved": "4%"}, "mean coordination number": {"bar": "missed, with an error in a change of 13% (15% among films), against a bar of 10% and 69% for predicting no change", "least_change_taken_as_resolved": "17%"}}, "failed": {"Tauc gap, between like materials": "an error in a change of 29%, against a bar of 9% and 24% for predicting no change"}}, "atoms_in_the_cell": {"As": 5, "Ge": 15, "Sb": 7, "Se": 73}, "density_g_per_cm3": 4.445, "youngs_modulus_gpa": null, "mean_coordination": 2.42, "mean_bond_length_angstrom": 2.421, "formation_energy_ev_per_atom": -0.102, "refractive_index": 2.66, "tauc_gap_ev": 1.517, "bulk_modulus_gpa": null, "shear_modulus_gpa": null, "hse06_gap_between_levels_at_gamma_ev": 1.25, "failures": ["It gave no response to a field. As VASP had left it, its gap in r²SCAN is under 0.25 eV, which is too narrow for a finite field."], "structure_from_the_learned_potential": {"cubic_cell_side_angstrom": 14.47, "positions_angstrom": {"As": [[9.743, 1.88, 5.21], [0.458, 10.772, 11.262], [13.783, 5.042, 8.909], [3.694, 13.464, 0.434], [6.647, 4.26, 10.282]], "Ge": [[9.587, 11.336, 6.549], [4.075, 0.764, 7.717], [1.719, 2.514, 9.881], [12.466, 1.334, 13.464], [2.985, 8.258, 10.017], [2.205, 9.224, 6.563], [8.594, 8.719, 0.268], [12.342, 10.664, 8.749], [1.537, 5.845, 0.368], [1.937, 1.861, 5.177], [11.078, 13.205, 3.984], [0.504, 2.236, 1.522], [4.399, 11.122, 2.734], [12.627, 4.6, 0.316], [10.084, 13.911, 13.048]], "Sb": [[6.454, 7.495, 8.768], [0.497, 9.843, 2.431], [9.492, 4.129, 7.79], [8.793, 10.898, 12.27], [7.705, 2.72, 13.384], [5.195, 8.021, 1.077], [4.739, 0.514, 11.506]], "Se": [[0.346, 11.789, 13.431], [7.694, 6.247, 4.939], [11.494, 11.179, 5.189], [7.446, 6.764, 0.957], [12.603, 10.171, 11.04], [5.841, 9.355, 3.274], [4.251, 10.24, 9.624], [8.725, 13.158, 3.563], [14.306, 1.593, 8.604], [2.131, 8.378, 12.259], [11.044, 7.291, 8.866], [10.652, 11.784, 13.849], [2.203, 6.949, 2.397], [8.374, 2.666, 10.591], [7.063, 10.429, 14.204], [10.801, 4.028, 5.518], [1.139, 8.5, 8.597], [4.109, 2.916, 5.066], [13.137, 3.468, 2.353], [13.837, 6.606, 14.302], [4.89, 13.635, 9.186], [9.611, 4.396, 12.861], [4.316, 5.906, 2.346], [8.227, 13.207, 5.853], [12.285, 8.658, 7.405], [1.363, 0.734, 3.161], [4.219, 6.307, 9.538], [9.321, 7.651, 5.766], [3.183, 6.454, 13.19], [3.709, 2.914, 8.655], [13.665, 10.01, 0.039], [4.27, 12.699, 12.657], [6.243, 1.503, 1.904], [2.167, 3.565, 0.473], [4.584, 1.415, 0.205], [3.613, 7.52, 5.64], [12.607, 2.993, 9.443], [0.228, 3.335, 5.927], [7.154, 3.591, 1.473], [5.608, 12.95, 1.783], [8.018, 6.283, 10.419], [1.992, 0.075, 6.763], [5.699, 4.151, 12.474], [14.2, 11.958, 7.96], [2.414, 5.656, 6.267], [12.584, 6.479, 10.435], [7.08, 4.84, 6.747], [1.121, 4.75, 10.477], [9.085, 1.61, 7.53], [0.313, 9.808, 5.393], [10.334, 5.154, 0.529], [13.107, 3.488, 12.791], [3.878, 10.991, 6.551], [12.397, 13.01, 2.031], [8.002, 9.585, 6.308], [11.831, 0.143, 11.555], [9.804, 9.527, 2.177], [0.454, 12.845, 10.012], [11.809, 0.641, 5.189], [6.186, 9.356, 10.603], [14.431, 0.456, 0.036], [3.187, 12.068, 4.584], [14.214, 12.211, 3.298], [2.936, 10.753, 0.937], [9.936, 8.391, 12.892], [2.15, 1.063, 11.682], [11.613, 8.132, 1.591], [0.896, 5.063, 4.462], [10.499, 1.059, 0.326], [5.392, 1.092, 5.752], [10.203, 11.729, 8.807], [7.981, 13.677, 12.141], [13.021, 8.225, 3.426]]}}, "structure_relaxed_by_dft": {"cubic_cell_side_angstrom": 14.453, "positions_angstrom": {"As": [[9.574, 1.701, 5.507], [0.481, 10.851, 10.774], [13.852, 5.087, 8.985], [3.559, 13.423, 0.192], [6.973, 4.213, 10.327]], "Ge": [[9.374, 11.455, 6.434], [4.183, 0.773, 7.609], [1.747, 2.501, 9.825], [12.658, 1.45, 13.572], [2.9, 8.2, 9.866], [2.371, 9.082, 6.346], [8.683, 8.386, 0.26], [12.132, 10.902, 8.496], [1.52, 5.978, 0.365], [2.047, 2.062, 5.239], [11.1, 13.251, 4.103], [0.734, 2.381, 1.575], [4.153, 10.976, 2.732], [12.644, 4.758, 0.51], [10.427, 13.878, 13.031]], "Sb": [[6.398, 7.579, 8.896], [0.165, 10.133, 2.663], [9.444, 4.355, 7.616], [9.447, 10.507, 12.212], [7.558, 2.675, 13.69], [5.154, 8.059, 0.905], [4.666, 0.433, 11.276]], "Se": [[0.41, 12.006, 12.96], [7.713, 6.404, 4.874], [11.267, 11.062, 5.067], [7.19, 6.576, 0.271], [12.551, 10.428, 10.766], [5.773, 9.337, 3.216], [4.167, 10.192, 9.545], [8.813, 13.295, 3.387], [14.308, 1.694, 8.518], [1.936, 8.376, 12.071], [11.087, 7.37, 9.015], [10.942, 11.686, 14.108], [2.259, 6.898, 2.436], [9.017, 3.046, 10.978], [7.585, 10.362, 14.014], [10.634, 3.889, 5.384], [1.118, 8.486, 8.334], [4.184, 3.175, 5.279], [13.265, 3.479, 2.417], [13.785, 6.813, 14.448], [4.976, 13.537, 9.014], [9.423, 4.322, 12.985], [4.378, 5.916, 2.128], [8.06, 13.316, 5.618], [12.034, 8.783, 7.38], [1.786, 0.971, 3.145], [4.217, 6.278, 9.585], [9.248, 7.801, 5.929], [3.131, 6.622, 13.146], [3.856, 2.833, 8.774], [13.25, 10.782, 14.035], [4.158, 12.594, 12.437], [6.064, 1.198, 1.874], [2.064, 3.706, 0.123], [4.36, 1.278, 0.169], [3.841, 7.352, 5.639], [12.636, 3.063, 9.508], [0.195, 3.397, 5.837], [6.77, 3.433, 1.634], [5.403, 12.52, 1.421], [7.978, 6.39, 10.582], [2.021, 0.193, 6.75], [5.693, 3.955, 12.333], [13.994, 12.015, 7.5], [2.362, 5.627, 6.156], [12.768, 6.646, 10.485], [7.006, 5.033, 6.655], [1.21, 4.704, 10.565], [8.958, 1.823, 7.852], [0.443, 8.967, 4.966], [10.433, 5.273, 1.187], [12.944, 3.679, 12.892], [3.798, 11.012, 6.492], [12.644, 13.408, 2.32], [7.845, 9.649, 6.564], [12.214, 0.122, 11.657], [9.236, 8.737, 2.573], [0.492, 12.882, 9.474], [11.625, 0.454, 5.702], [6.038, 9.422, 10.745], [0.152, 0.565, 0.12], [3.145, 12.154, 4.549], [0.064, 12.573, 3.513], [2.37, 10.345, 1.264], [10.47, 8.16, 13.239], [2.104, 0.879, 11.507], [11.303, 7.49, 2.299], [0.952, 5.008, 4.249], [10.649, 0.978, 0.373], [5.392, 1.173, 5.587], [10.076, 12.085, 8.619], [8.438, 13.322, 12.107], [12.205, 6.98, 4.246]]}}, "structure_as_vasp_had_left_it": {"cubic_cell_side_angstrom": 14.448, "positions_angstrom": {"As": [[9.634, 1.81, 5.388], [0.388, 10.696, 10.999], [13.727, 4.957, 8.941], [3.731, 13.505, 0.317], [6.637, 4.257, 10.427]], "Ge": [[9.458, 11.4, 6.434], [4.133, 0.776, 7.634], [1.693, 2.467, 9.829], [12.527, 1.281, 13.489], [2.94, 8.215, 9.896], [2.485, 9.158, 6.39], [8.624, 8.529, 0.275], [12.119, 10.803, 8.646], [1.481, 5.886, 0.285], [2.018, 1.945, 5.165], [11.04, 13.225, 3.967], [0.654, 2.262, 1.489], [4.458, 11.119, 2.782], [12.613, 4.575, 0.37], [10.17, 13.791, 13.103]], "Sb": [[6.477, 7.553, 8.927], [0.388, 9.969, 2.329], [9.486, 4.153, 7.885], [9.047, 10.698, 12.234], [7.609, 2.66, 13.507], [5.227, 8.121, 1.036], [4.705, 0.469, 11.279]], "Se": [[0.419, 11.767, 13.219], [7.664, 6.222, 4.966], [11.392, 11.129, 5.093], [7.374, 6.652, 0.982], [12.436, 10.299, 10.928], [5.954, 9.375, 3.257], [4.243, 10.201, 9.678], [8.712, 13.162, 3.419], [14.283, 1.564, 8.528], [1.894, 8.289, 12.072], [11.02, 7.278, 8.807], [10.599, 11.684, 14.126], [2.068, 6.921, 2.372], [8.361, 2.647, 10.847], [7.207, 10.311, 14.079], [10.75, 3.956, 5.633], [1.196, 8.527, 8.338], [4.146, 3.115, 5.182], [13.237, 3.427, 2.37], [13.744, 6.601, 14.155], [4.926, 13.539, 9.044], [9.52, 4.386, 13.166], [4.234, 6.005, 2.22], [8.11, 13.266, 5.692], [12.134, 8.768, 7.357], [1.655, 0.822, 3.098], [4.243, 6.283, 9.544], [9.298, 7.679, 5.707], [3.154, 6.581, 13.164], [3.751, 2.862, 8.705], [13.37, 10.428, 14.345], [4.264, 12.663, 12.545], [5.595, 1.707, 2.17], [2.095, 3.61, 0.162], [4.587, 1.388, 0.055], [3.816, 7.349, 5.581], [12.59, 2.892, 9.519], [0.215, 3.318, 5.856], [6.873, 3.556, 1.712], [5.622, 12.878, 1.637], [7.971, 6.272, 10.632], [2.038, 0.102, 6.7], [5.625, 4.113, 12.617], [13.992, 12.004, 7.764], [2.384, 5.62, 6.174], [12.573, 6.51, 10.391], [7.069, 5.006, 6.898], [1.127, 4.683, 10.503], [8.987, 1.631, 7.721], [0.659, 9.748, 5.079], [10.311, 5.039, 0.868], [12.965, 3.477, 12.781], [4.114, 10.948, 6.534], [12.508, 13.364, 2.105], [7.961, 9.548, 6.413], [11.974, 14.386, 11.64], [9.742, 9.317, 2.267], [0.466, 12.789, 9.783], [11.678, 0.554, 5.406], [6.079, 9.318, 10.851], [0.08, 0.445, 0.032], [3.488, 12.202, 4.663], [14.249, 12.322, 3.308], [2.886, 10.49, 1.127], [10.115, 8.203, 12.982], [2.133, 0.91, 11.554], [11.599, 8.043, 1.589], [0.86, 5.045, 4.353], [10.556, 0.985, 0.38], [5.476, 1.239, 5.716], [10.038, 11.958, 8.676], [8.105, 13.491, 12.149], [13.037, 8.122, 3.379]]}}, "notes_on_the_results": {"why_null": "Values of youngs_modulus_gpa, bulk_modulus_gpa and shear_modulus_gpa that aren't known to be sound are left out."}, "run_times": ["melt and quench on a learned NEP in LAMMPS, and an anneal on PET-MAD-S 1.6, 6 runs (100 atoms): 949 to 1,530 s each on 4 vCPUs (AMD EPYC).", "r²SCAN+rVV10 relaxation in our DFT code, 6 runs (100 atoms): 96 to 420 s each on 8 vCPUs (AMD EPYC, Intel Xeon).", "r²SCAN optical spectrum and HSE06 levels in our DFT code, 6 runs (100 atoms): 113 to 292 s each on 16 vCPUs (AMD EPYC, Intel Xeon)."]}